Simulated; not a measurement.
{"formula": "Ni3PdSi4", "space_group": "P2_1/m", "property": "surface energy and work function", "of": {"face": "(1 0 0)", "terminations": ["half a plane of Si, with Si at 0.64 Å and Si at 0.72 Å beneath it as cut", "half a plane of Si, with Si at 0.12 Å, Ni2Pd2 at 1.06 Å, Si at 2.00 Å, Si at 2.12 Å and 2 Si at 2.80 Å beneath it as cut"]}, "method": {"name": "r²SCAN on a slab", "program": "dft", "known_error": "In our r²SCAN tests, work functions were 0.2 eV too low on average and up to 0.7 (37 faces of 16 crystals), and five elements' mean surface energies within 21% of measurement; compounds' are untested."}, "notes": ["The slab has no spin, so any moment that Ni would take up at the face is left out.", "The surface stress is rough: in our test on one face of a metal, it went from 0.8 to 1.9 N/m with the mesh and the thickness.", "The cut leaves half of one plane on each side, and a face that ends in a whole plane can have very different values.", "The cut breaks 19.4 Ni–Si (2.26 to 2.45 Å), 11.7 Pd–Si (2.38 to 2.52 Å), 5.2 Ni–Ni (2.69 to 2.73 Å) and 5.2 Ni–Pd (2.71 to 2.72 Å) bonds per nm², for the two new faces together.", "The slab's two sides differ, so its energy and stress are their means, and any pair of numbers is in the order of the terminations.", "The slab is bare and stoichiometric. A learned potential (PET-OMat) chose its cut and starting positions, from which r²SCAN relaxed it, with its middle held. A reconstruction may have been missed, and no other thickness was tried."], "structure": {"cell": {"a": 5.247, "b": 3.362, "c": 11.474, "beta": 90.28}, "sites": [["Ni", "2e", 0.0026, 0.25, 0.3509], ["Ni", "2e", 0.5063, 0.25, 0.4103], ["Ni", "2e", 0.5079, 0.25, 0.9006], ["Pd", "2e", 0.0063, 0.25, 0.8412], ["Si", "2e", 0.1786, 0.25, 0.5395], ["Si", "2e", 0.2023, 0.25, 0.0392], ["Si", "2e", 0.6615, 0.25, 0.2203], ["Si", "2e", 0.6766, 0.25, 0.6979]], "relaxed_in": "r²SCAN", "starting_structure": "an ordered model of a disordered alloy, made by putting other elements into a structure from the Materials Project or the Crystallography Open Database and relaxing it with the learned potential PET-OMat", "slab": {"atoms": 64, "thickness_A": 10.5, "surface_cell": {"a": 6.72, "b": 11.47, "gamma": 90.0}}}, "values": {"mean_surface_energy_J_per_m2": 2.07, "work_function_eV": [4.85, 4.8], "mean_tensile_surface_stress_averaged_over_directions_N_per_m": 2.1, "outer_atoms_move_out_from_slab_middle_A": [{"Si": -0.13}, {"Si": -0.22}]}, "ground_state": {"method": "r²SCAN", "program": "dft", "energy_above_hull_meV_per_atom": 32, "magnetic_order": "none"}, "notes_on_the_results": {"notes": ["Another cut of this face gives 2.1 J/m², as the mean of its two sides."]}, "run_times": {"this_property": ["The learned potential PET-OMat, first guess at the structure, which DFT may not use (16 atoms): 9 s on 4 vCPUs (Intel Xeon).", "The learned potential PET-OMat, screening and relaxations of candidate slabs, 3 runs (at most 112 atoms): from 45 s (1 face) to 3.4 min (15 faces) on 16 vCPUs, summing to 5.2 min.", "r²SCAN relaxation in a fixed cell, 4 runs (cell with vacuum): from 51 s (32 atoms, 42 k-points, 6 steps) to 3.9 min (64 atoms, 24 k-points, 7 steps) on 16 vCPUs, summing to 7.0 min.", "r²SCAN single point, 8 runs: from 29 s (16 atoms, 1,105 k-points) to 1.8 min (64 atoms, 45 k-points, cell with vacuum) on 16 vCPUs (AMD EPYC), summing to 8.9 min.", "Together these used 5.7 vCPU-hours.", "These runs were for 4 cuts of its faces together."]}}